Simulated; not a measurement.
{"formula": "GeSiS3", "space_group": "P2_1/c", "property": "point defect", "of": {"defect": "V on Ge's site"}, "method": {"name": "r²SCAN+rVV10 supercell at one k-point, searched from several starting structures in PBEsol, corrected for its size, and set against HSE06's band edges", "program": "VASP 6.6.1, with our DFT code for the band edges and the permittivity, and pydefect 0.10.1 for the correction", "known_error": "Twenty-nine levels of Ti to Cu, nearly all in tetrahedral semiconductors, were 0.2 eV from measured ones on average, but both in gaps of over 3.5 eV were 0.8 too high; formation energies were 0.5 eV off for Schottky and Frenkel pairs, nearly all in halides, and a like calculation of neutral oxygen vacancies was 0.8 eV off."}, "notes": ["Charges from +3 to −3 were calculated, in a supercell of 60 atoms whose images lie 10.5 Å apart. There, at one mean-value k-point, away from Γ, VASP relaxed 42 defect structures with PBEsol, and then, with r²SCAN+rVV10, the best at each charge that the defect held. A relaxation stops, often at its first step in the second functional, once it is predicted to gain under 4 meV more in the first or 8 meV in the second, and that gain is counted. One that runs out of steps may have up to 50 meV left. The size correction (after Kumagai and Oba) uses a static permittivity of 5.9 to 14.5 by axis.", "The remaining notes are on the crystal's structure and ground state.", "The gap in r²SCAN+rVV10 is typically 20 to 30% too narrow, by our tests."], "caution": "Some of these results are doubtful; see the notes after them.", "values": {"host_band_gap_eV": 2.9, "stable_charges": [1, 0, -2], "further_charges_may_be_stable": true, "transition_levels": [{"charges": "+1/0", "above_valence_band_eV": 0.8, "below_conduction_band_eV": 2.1}, {"charges": "0/-2", "above_valence_band_eV": 2.33, "below_conduction_band_eV": 0.57}], "formation_energy_with_fermi_level_at_valence_band_top_eV": {"+3": 1.15, "+2": 0.42, "+1": 0.39, "0": 1.19, "-1": 3.69, "-2": 5.85, "-3": 9.28}, "formation_energy_with_fermi_level_in_mid_gap_eV": 1.19, "growth_for_these_energies": {"favours_the_defect": "most", "chemical_potentials_from_elements_at_0_K_eV": {"V": -2.29, "Ge": 0.0}, "in_equilibrium_with": ["the phases into which the crystal would decompose, in its place", "elemental Ge", "solid SiS₂ from the Materials Project", "solid GeSiS₄ from Alexandria", "solid V₃S₄ from the Materials Project"]}, "unpaired_electrons": {"+1": 2, "0": 3, "-2": 3}, "capture_of_a_carrier": {"charge_before": 1, "captures": "electron", "zero_phonon_line_eV": 2.1, "relaxation_energy_eV": 0.48, "mean_phonon_energy_meV": 37, "huang_rhys_factor": 13.0, "classical_barrier_to_nonradiative_capture_eV": 1.38, "emission_peak_if_radiative_eV": 1.62, "emission_width_at_300_K_eV": 0.4}}, "structure": {"cell": {"a": 7.05, "b": 10.491, "c": 6.562, "beta": 107.14}, "sites": [["Ge", "4e", 0.1244, 0.0429, 0.2774], ["Si", "4e", 0.3083, 0.7245, 0.4861], ["S", "4e", 0.0492, 0.664, 0.9], ["S", "4e", 0.2169, 0.5296, 0.4398], ["S", "4e", 0.5084, 0.7355, 0.8039]], "relaxed_in": "r²SCAN+rVV10", "starting_structure": "a calculated one from the Alexandria database"}, "ground_state": {"method": "r²SCAN+rVV10", "program": "our DFT code", "energy_above_hull_meV_per_atom": 26, "magnetic_order": "none"}, "notes_on_the_results": {"notes": ["Aligned by the mean electrostatic potential, HSE06's valence-band top lies 0.27 eV below r²SCAN+rVV10's, and its conduction-band bottom 0.30 eV above r²SCAN+rVV10's, whose gap is 2.33 eV with the supercell's settings. Unless it is said below, a deep level stays put while those edges move, so its depth changes by that edge's shift.", "The level (0/−2) takes more than one electron at once (negative U), and there the charge −1 lies 0.17 eV higher.", "At a charge of +1, with two unpaired electrons and 88% of the atoms' spin on one V, it has 5 S at 2.27 to 2.62 Å, where Ge had 3 S at 2.41 to 2.60 Å, and lies 0.6 Å off the site. At a charge of 0, with three unpaired electrons and 94% of the atoms' spin on one V, it has 5 S at 2.42 to 2.67 Å, where Ge had 3 S at 2.41 to 2.60 Å, and lies 0.5 Å off the site. At a charge of −2, with three unpaired electrons and 95% of the atoms' spin on one V, it has 5 S at 2.44 to 2.56 Å, where Ge had 3 S at 2.41 to 2.60 Å, and lies 0.5 Å off the site, and 2 Ge atoms have moved 0.7 to 0.8 Å off their sites.", "These energies put the crystal 26 meV per atom above its competing phases of other formulas, which is within the functional's error, so it is taken as level with them, which narrows the chemical potentials' range or fixes them.", "At a charge of +1 the defect can capture an electron from the conduction-band bottom, which frees 2.10 eV. The atoms then move, by 3.1 amu^½ Å in mass-weighted distance, and give 0.48 eV to phonons, so the emission peaks at 1.62 eV. Of that relaxation, 0.12 eV is the correction for the cell's size, mostly for the ions' polarisation beyond it. The motion and its forces are only those within the cell. By the forces that set off that motion, the phonons' mean energy is 37 meV, and so the Huang–Rhys factor is 13. That makes the band 0.31 eV wide at half its height in the cold, and 0.40 eV at 300 K. The two states' parabolas cross 1.4 eV up, which is the classical barrier to capture without light. Any error in HSE06's gap passes into these energies. Stiff modes rule the phonons' mean energy, so the Huang–Rhys factor is a lower bound. This isn't the light of a transition within V's own d or f shells, which wasn't calculated. In our tests in GaN, this method's emission peaks were 0.15 to 0.9 eV too low.", "At a charge of −3 at least one starting structure didn't settle, or rearranged the whole cell, and is left out. Where V has a partly filled d or f shell, its levels are less sure, since r²SCAN misplaces such a shell. At a charge of +3 a state with two unpaired electrons lay lowest in PBEsol, but had some of its charge in a band. So the one that was kept, with no unpaired electrons, may be an excited state, and that charge more stable than it seems.", "By this method, the last two electrons at a charge of −2 leave the spin as it was, and this V's bonds about as long. So they may be a pair that the perfect crystal would trap too, which wasn't calculated, and that charge may not be the defect's own. Only the nearest neighbours are listed, so longer bonds may be left out. HSE06 often makes so wide a gap too narrow, by a few tenths of an eV or, in the widest, by over 2 eV, so levels may lie further from one edge or both than is given, and one just inside the true gap may be missed. The edges' error also passes into the formation energies of charged states, and of those with a shallow or localised carrier."]}, "run_times": {"this_property": ["Our DFT code, r²SCAN single point, 2 runs (20 atoms): 10 s (24 k-points) and 17 s (90 k-points) on 4 vCPUs (Intel Xeon 6975P-C).", "Our DFT code, r²SCAN single point with band energies, 3 runs (20 atoms, 24 k-points): from 11 s (bands at 17 k-points) to 36 s (bands at 78 k-points) on 4 vCPUs, summing to 65 s.", "Our DFT code, r²SCAN single point with band energies (20 atoms, 48 k-points, bands at 4 k-points): 3 s on one H100 GPU.", "Our DFT code, HSE06 single point with band energies (20 atoms, 24 k-points, bands at 2 k-points): 3.9 min on 16 vCPUs (AMD EPYC).", "Our DFT code, r²SCAN DFPT Γ-point phonons, permittivity and Born charges with their ground state (20 atoms, 32 k-points, further k-points of its own for the field's response): 2.5 min on 4 vCPUs (AMD EPYC 9R45).", "pydefect, finite-size charge corrections, 46 runs: 2 to 4 s each on 4 vCPUs (AMD EPYC), summing to 2.0 min.", "Its runs, timed or not, include those on the perfect crystal, and any on an element, but not those behind its hull of competing phases."]}}